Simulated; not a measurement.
{"formula": "RbI", "space_group": "Fm-3m", "property": "sound speeds, the Debye temperature, and rough estimates of the thermal conductivity", "method": {"name": "Christoffel's equation for sound, starting from the crystal as relaxed in LAK", "program": "VASP 6.6.1", "run_in": "LAK", "by_quantity": ["Debye temperature, longitudinal speed of sound, transverse speed of sound: LAK, from the elastic constants"], "in_general": "The elastic constants, from strained cells in the ground state's own method, give the speeds and the Debye temperature. Cahill's model gives the conductivity of a glass, and Slack's formula a rough one for the crystal, with no scattering calculated and the anharmonicity guessed from Poisson's ratio. In our test on 51 measured crystals, with r²SCAN's elastic constants, Slack's was typically off by a factor of 2.6, either way. The ground state's own program gives the stresses. Our own scripts fit the elastic constants to them, and apply the published formulas."}, "structure": {"cell": {"a": 7.35}, "sites": [["Rb", "4a", 0, 0, 0], ["I", "4b", 0.5, 0.5, 0.5]], "relaxed_in": "LAK", "starting_structure": "a measured one from the Crystallography Open Database"}, "values": {"longitudinal_sound_speed_of_a_polycrystal_in_km/s": 2.48, "shear_sound_speed_of_a_polycrystal_in_km/s": 1.32, "Debye_mean_of_the_sound_speeds_in_km/s": 1.36, "highest_sound_speed_in_any_direction_in_km/s": 3.11, "lowest_sound_speed_in_any_direction_in_km/s": 0.91, "acoustic_impedance_of_a_polycrystal_in_MRayl": 8.8, "Debye_temperature_from_the_elastic_constants_in_K": 110, "least_lattice_thermal_conductivity_at_300_K_by_Cahill's_model_in_W/(m_K)": 0.21, "lattice_thermal_conductivity_at_300_K_by_Slack's_formula_in_W/(m_K)": 1.1}, "notes_on_the_results": {"notes": ["Sound, from the elastic constants by VASP's LAK: in a polycrystal 2.48 km/s lengthwise and 1.32 in shear, from a bulk modulus of 13.6 GPa, a shear modulus of 6.2 GPa and a density of 3.55 g/cm³. Its acoustic impedance is 8.8 MRayl.", "The three waves' speeds in km/s are 3.11, 0.91 and 0.91 along a. Over all directions they range from 0.91 to 3.11.", "Debye temperature: 110 K, from a mean speed of 1.36 km/s, which is over the single crystal's directions and weights the slowest waves most.", "Cahill's model gives 0.21 W/(m K) at 300 K for the conductivity that its lattice would have as a glass, which is roughly the least that it could have.", "Slack's formula gives 1.1 W/(m K) at 300 K, for 2 atoms in the primitive cell and a Grüneisen parameter of 1.79, which is only guessed from Poisson's ratio, 0.30. No scattering of phonons was calculated."]}, "run_times": {"this_calculation": ["The learned potential PET-OMat, finite-difference Hessian to precondition DFT's relaxation, 2 runs (2 atoms): 1 s each on 4 vCPUs (AMD EPYC).", "VASP, LAK relaxation in a fixed cell for the elastic constants, 2 runs (2 atoms, 6×6×6 k-mesh, 1 step): 74 to 75 s each on 4 vCPUs (AMD EPYC).", "Together these used 10 vCPU-minutes."]}}